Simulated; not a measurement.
{"formula": "K2Li3I5", "space_group": "C2/m", "property": "effective masses", "method": {"name": "r²SCAN+rVV10 without spin–orbit coupling or phonons, as the bare bands' conductivity masses, averaged over each edge's carriers at 300 K", "program": "The DFT code and BoltzTraP2 26.3.1", "known_error": "In our tests against HSE06 with spin–orbit coupling, r²SCAN's mean masses were 8% off for the electrons of 12 semiconductors and 13% off for the holes of nine, which were mostly too light."}, "notes": ["A carrier's mass is the harmonic mean over directions.", "The distance to the next band is the least at one k-point, among the states within 0.1 eV of the edge.", "Spin–orbit coupling on its heavy atoms can change the masses markedly.", "The remaining notes are on the crystal's structure and ground state.", "The gap of a halide in r²SCAN+rVV10 is typically 25 to 35% too narrow, by our tests.", "With spin–orbit coupling a gap in r²SCAN+rVV10 is usually too narrow, so it needn't be nearer the real one than the gap without."], "structure": {"cell": {"a": 15.347, "b": 4.528, "c": 10.942, "beta": 117.75}, "sites": [["K", "4i", 0.1762, 0, 0.7418], ["Li", "2a", 0, 0, 0], ["Li", "4i", 0.4342, 0, 0.6938], ["I", "2d", 0, 0.5, 0.5], ["I", "4i", 0.1627, 0, 0.3024], ["I", "4i", 0.3924, 0, 0.0651]], "relaxed_in": "r²SCAN+rVV10", "starting_structure": "a calculated one from the Alexandria database"}, "values": {"electron_mass_mₑ": 0.33, "electron_masses_by_direction_mₑ": {"at 14° from a": 0.32, "along b": 0.33, "at 14° from the normal to the ab plane": 0.34}, "electron_density_of_states_mass_mₑ": 0.32, "effective_density_of_conduction_states_at_300_K_per_cm3": 4.5e+18, "conduction_bottom_at": "Γ", "distance_to_the_next_conduction_band_eV": 0.91, "hole_mass_mₑ": 1.5, "hole_masses_by_direction_mₑ": {"at 11° from the normal to the ab plane": 0.7, "along b": 3.0, "at 11° from a": 3.9}, "hole_density_of_states_mass_mₑ": 1.8, "effective_density_of_valence_states_at_300_K_per_cm3": 6e+19, "valence_top_at": "Γ", "distance_to_the_next_valence_band_eV": 0.07}, "ground_state": {"method": "r²SCAN+rVV10", "program": "dft", "energy_above_hull_meV_per_atom": 3, "magnetic_order": "none"}, "run_times": {"this_property": ["r²SCAN+rVV10 single point with band energies, 5 runs (10 atoms, 30 k-points): from 4 s (bands at 55 k-points) to 20 s (bands at 320 k-points) on 16 vCPUs, summing to 62 s.", "r²SCAN+rVV10 single point with band energies (10 atoms, 30 k-points, bands at 10 k-points): 24 s on 4 vCPUs (Intel Xeon).", "BoltzTraP2, band interpolation and Boltzmann transport (10 atoms, 7 bands, 584 irreducible k-points): 25 s on 4 vCPUs (AMD EPYC).", "Together these used 20 vCPU-minutes."]}}